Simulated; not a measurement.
{"formula": "MoO(PO4)", "space_group": "Cc", "property": "effective masses", "method": {"name": "r²SCAN+U without spin–orbit coupling or phonons, as the bare bands' conductivity masses, averaged over each edge's carriers at 300 K", "program": "The DFT code and BoltzTraP2 26.3.1"}, "notes": ["A carrier's mass is the harmonic mean over directions.", "The distance to the next band is the least at one k-point, among the states within 0.1 eV of the edge.", "The moments are held in their order, which a real crystal may have lost at 300 K. Another order, even of nearly the same energy, can halve or double a heavy mass.", "Values are capped at 50 mₑ. A heavier mass is only rough, and the interpolation's noise can make it far too light.", "These masses can depend strongly on the U, and with the same U two codes differed by a quarter in one of our tests. Real carriers in such a crystal may hop as small polarons, which are left out.", "The remaining notes are on the crystal's structure and ground state.", "The gap in r²SCAN+U may be too narrow, but a U on Mo or W can also open a gap in a crystal that is really a metal.", "r²SCAN+U can choose the wrong magnetic order, or give one to a crystal that really has none.", "A U can give moments to a compound with one d electron that really has none, as it does the metal SrVO₃, and VO₂, whose ions really pair."], "caution": "Some of these results are doubtful; see the notes after them.", "values": {"electron_mass_mₑ": 1.6, "electron_masses_by_direction_mₑ": {"at 23° from a": 0.97, "at 23° from the normal to the ab plane": 1.2, "along b": "over 50"}, "electron_density_of_states_mass_mₑ": 2.8, "effective_density_of_conduction_states_at_300_K_per_cm3": 1.1e+20, "distance_to_the_next_conduction_band_of_its_spin_eV": 0.12, "hole_mass_mₑ": 8.2, "hole_masses_by_direction_mₑ": {"at 27° from a": 4.6, "at 27° from the normal to the ab plane": 11, "along b": 18}, "hole_density_of_states_mass_mₑ": 11, "effective_density_of_valence_states_at_300_K_per_cm3": 8.8e+20, "distance_to_the_next_valence_band_of_its_spin_eV": 0.0}, "structure": {"cell": {"a": 7.456, "b": 7.125, "c": 7.38, "beta": 117.78}, "sites": [["Mo", "4a", 0, 0.2311, 0], ["P", "4a", 0.2071, 0.3667, 0.7092], ["O", "4a", 0.0513, 0.4933, 0.5417], ["O", "4a", 0.1019, 0.2342, 0.7935], ["O", "4a", 0.2131, 0.1681, 0.212], ["O", "4a", 0.3104, 0.2391, 0.6181], ["O", "4a", 0.3667, 0.4866, 0.8818]], "relaxed_in": "r²SCAN+U (U = 2.7 eV on Mo)", "starting_structure": "a calculated one from the Materials Project"}, "ground_state": {"method": "r²SCAN+U", "program": "dft", "energy_above_hull_meV_per_atom": 6, "magnetic_order": "antiferromagnetic"}, "notes_on_the_results": {"notes": ["Electrons: 0.97 mₑ at 23° from a, 1.16 at 23° from the normal to the ab plane and 120 along b, with a harmonic mean of 1.57. Their density-of-states mass, with all bands and valleys, is 2.75 mₑ. At the edge's own wavevector, the next band of its spin lies 0.22 eV higher. Among the states within 0.1 eV of the edge, that vertical distance falls to about 0.12 eV.", "The magnetic cell is twice as large as the crystal's primitive cell. That folds the bands, so the next band can be the same one, brought from another wavevector.", "The remaining notes are on the crystal's structure and ground state.", "The crystal lies 6 meV per atom above another structure of this formula, one from the Materials Project in space group P4/n."], "on_the_method": {"known_error": "We have no test on magnets or on bands as narrow as its holes', whose masses depend strongly on the functional and the U, and whose real carriers often hop as small polarons."}}, "run_times": {"this_property": ["r²SCAN+U single point with band energies, 6 runs (28 atoms, 120 k-points, spin-polarised): from 20 s (bands at 5 k-points) to 1.9 min (bands at 320 k-points) on 16 vCPUs (AMD EPYC), summing to 7.4 min.", "BoltzTraP2, band interpolation and Boltzmann transport (28 atoms, 10 bands, 569 irreducible k-points): 26 s on 4 vCPUs (AMD EPYC).", "Together these used 2.0 vCPU-hours."]}}